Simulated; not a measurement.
{"formula": "DyAgPb", "space_group": "P6_3mc", "property": "plasma frequency and Fermi velocity", "method": {"name": "r²SCAN", "program": "Our DFT code and BoltzTraP2 26.3.1", "known_error": "In our tests on 28 metals, its plasma frequencies missed the measured ones by 13% in the median and were mostly too high, most of all in the magnets Fe and FeSn, at 1.7 and 2.6 times the measured."}, "notes": ["BoltzTraP2 interpolated the bands from 280 irreducible k-points. The sums over the Fermi surface are at 300 K, without spin–orbit coupling. The plasma frequency is Drude's, unscreened. All electrons are taken to have one mean free path λ, which isn't calculated. Correlations that make electrons heavier are left out.", "The remaining notes are on the crystal's structure and ground state.", "Dy is calculated as trivalent, with its 4f electrons held in the core, so their moment and levels are left out. Its PAW file is pslibrary's, regenerated with an added f projector that was set by agreement with VASP.", "The ground state's values with spin–orbit coupling are our DFT code's without it, plus the changes that VASP finds in r²SCAN, since our DFT code can't add it with our PAW files that hold 4f electrons in the core."], "caution": "The crystal's structure or ground state is in some doubt; see the notes after the results.", "structure": {"cell": {"a": 4.764, "c": 7.505}, "sites": [["Dy", "2a", 0, 0, 0], ["Ag", "2b", "1/3", "2/3", 0.1803], ["Pb", "2b", "1/3", "2/3", 0.7806]], "relaxed_in": "r²SCAN", "starting_structure": "a calculated one from the Materials Project"}, "values": {"plasma_frequency_eV": 1.93, "rms_fermi_velocity_1e5_m_per_s": 5.33, "resistivity_times_mean_free_path_1e-16_ohm_m2": 77.7, "lowest_plasma_frequency_eV": 1.35, "highest_plasma_frequency_eV": 2.17, "resistivity_times_mean_free_path_along_best_axis_1e-16_ohm_m2": 64.4, "resistivity_times_mean_free_path_along_worst_axis_1e-16_ohm_m2": 133}, "ground_state": {"method": "r²SCAN", "program": "our DFT code", "energy_above_hull_meV_per_atom": 0, "magnetic_order_without_4f_moments": "none"}, "notes_on_the_results": {"notes": ["The plasma frequency is 2.17 eV in the ab plane and 1.35 along c, with a root mean square of 1.93. On their own k-mesh, these sums have 0.12 states per eV and atom at the Fermi level.", "The resistivity times λ is 64.4 × 10⁻¹⁶ Ω m² in the ab plane and 133 along c, with a harmonic mean of 77.7.", "The remaining notes are on the crystal's structure and ground state.", "Learned potentials relaxed some other structures of this formula and put them higher, and DFT didn't calculate them, so one may still be lower."]}, "run_times": {"this_property": ["Our DFT code, r²SCAN single point with band energies, 2 runs (6 atoms, 384 k-points): 15 s (bands at 56 k-points) and 20 s (bands at 120 k-points) on 4 vCPUs (AMD EPYC).", "Our DFT code, r²SCAN single point with band energies, 3 runs (6 atoms, 384 k-points): from 10 s (bands at 320 k-points) to 17 s (bands at 280 k-points) on 16 vCPUs (AMD EPYC), summing to 39 s.", "BoltzTraP2, band interpolation and Boltzmann transport, 3 runs (6 atoms, 4 bands): from 5 s (120 irreducible k-points) to 6 s (56 irreducible k-points) on 4 vCPUs (AMD EPYC), summing to 16 s.", "Together these used 14 vCPU-minutes."]}}